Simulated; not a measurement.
{"formula": "ZnInGaTeS3", "space_group": "P1", "property": "piezoelectric response", "method": {"name": "r²SCAN+rVV10, from the Berry phases and stresses of strained cells, the Born charges and the vibrations at Γ, at 0 K, with the response to a field in r²SCAN", "program": "dft", "known_error": "In our tests of r²SCAN on three crystals like wurtzite, d₃₃ was 2 to 20% from the measured one, and a soft crystal's coefficients, or those whose electrons' and atoms' parts largely cancel, can be much further off."}, "notes": ["The coefficients are the independent ones of one domain, in Voigt's notation, with x along a and y in the plane of a and b. e is for a held strain, and d for a free crystal. Both change sign in the inverted crystal.", "The values leave out spin–orbit coupling.", "The remaining notes are on the crystal's structure and ground state.", "The gap in r²SCAN+rVV10 is typically 20 to 30% too narrow, by our tests."], "structure": {"cell": {"a": 5.664, "b": 5.676, "c": 6.558, "alpha": 113.24, "beta": 113.09, "gamma": 92.3}, "sites": [["Zn", "1a", 0, 0, 0], ["In", "1a", 0.4849, 0.5231, 0.0073], ["Ga", "1a", 0.2627, 0.7867, 0.5229], ["Te", "1a", 0.8796, 0.3762, 0.3075], ["S", "1a", 0.116, 0.1196, 0.7438], ["S", "1a", 0.3606, 0.9047, 0.2647], ["S", "1a", 0.6156, 0.6595, 0.743]], "relaxed_in": "r²SCAN+rVV10", "starting_structure": "a calculated one from the Open Quantum Materials Database"}, "values": {"largest_longitudinal_e_C_per_m2": 0.38, "largest_longitudinal_d_pC_per_N": 5.2, "largest_shear_d_pC_per_N": 9.6, "size_of_hydrostatic_d_pC_per_N": 1.1, "largest_longitudinal_g_mV_m_per_N": 62.7, "largest_thickness_coupling_k2_percent": 1.8, "largest_shear_thickness_coupling_k2_percent": 2.6, "largest_clamped_film_e31f_C_per_m2": 0.28, "largest_harvesting_figure_GPa": 0.86, "e_C_per_m2": {"e11": 0.07, "e12": 0.04, "e13": 0.05, "e14": -0.15, "e15": 0.05, "e16": 0.0, "e21": 0.07, "e22": 0.06, "e23": 0.06, "e24": -0.1, "e25": -0.17, "e26": 0.03, "e31": 0.03, "e32": -0.09, "e33": -0.01, "e34": 0.05, "e35": 0.07, "e36": -0.23}, "d_pC_per_N": {"d11": 1.7, "d12": -0.6, "d13": -0.1, "d14": -4.2, "d15": 1.4, "d16": 0.1, "d21": 0.7, "d22": 0.5, "d23": -0.6, "d24": -3.2, "d25": -5.0, "d26": 1.2, "d31": 2.2, "d32": -2.4, "d33": 0.3, "d34": 1.5, "d35": 3.1, "d36": -7.6}}, "ground_state": {"method": "r²SCAN+rVV10", "program": "dft", "energy_above_hull_meV_per_atom": 49, "magnetic_order": "none"}, "notes_on_the_results": {"notes": ["Elastic constants, with the atoms free and no field: C₁₁ = 60.4, C₁₂ = 32.5, C₁₃ = 37.3, C₂₂ = 62.6, C₂₃ = 37.6, C₃₃ = 63.7, C₄₄ = 35.7, C₅₅ = 34.5 and C₆₆ = 31.0 GPa, among others.", "The longitudinal e is largest in size along (x, y, z) = (−0.48, −0.65, 0.59), at −0.38 C/m². Of that, +0.57 comes from the electrons with the atoms held, and −0.95 from the atoms' shifts, to which the vibration at 294 cm⁻¹ (78% S and 11% In, by kinetic energy) gives −0.50.", "A plate's most nearly longitudinal thickness vibration has a coupling k² of up to 1.8%, with the plate's normal along (x, y, z) = (−0.50, −0.66, 0.56). Along it, the static permittivity with the cell held is 9.1, and the stiffness against stretching is 97 GPa. A shear thickness vibration's k² is up to 2.6%, with the normal along (x, y, z) = (0.18, −0.67, 0.72). Its motion is along (x, y, z) = (0.99, 0.11, −0.13), with an e of 0.25 C/m² in size and a stiffness at zero field of 27.8 GPa. The static permittivity along that normal is 9.9.", "In a film that its substrate holds in the plane, the transverse coefficient e₃₁,f, which is the charge on its faces for a stretch in the plane, is up to 0.28 C/m² in size, with the film's normal along (x, y, z) = (0.10, 0.00, 0.99). With that normal, e₃₁,f is −0.28 C/m² for a stretch along (x, y, z) = (0.60, 0.80, −0.06), against +0.21 for one across that. Of the −0.28, +0.51 comes from the electrons with the atoms held, and −0.79 from the atoms' shifts. The harvesting figure e₃₁,f²/ε is up to 0.86 GPa, with the normal along (x, y, z) = (0.09, 0.00, 1.00), where the film's relative permittivity is 10.0.", "In size, the largest longitudinal d is 5.2 pC/N, along (x, y, z) = (−0.47, −0.67, 0.58). The largest voltage coefficient g of a plate with electrodes on its faces, which is d over the free crystal's permittivity, both along its normal, is 62.7 mV m/N, along (x, y, z) = (−0.49, −0.66, 0.57). The largest shear coefficient of any cut is 9.6 pC/N in size, with the field along (x, y, z) = (0.15, −0.63, 0.76), and the shear in a plane that contains the field. The hydrostatic coefficient, which is the polarisation that an equal pressure on all sides gives, is 1.1 pC/N in size."]}, "run_times": {"this_property": ["r²SCAN+rVV10 finite-difference Γ-point phonons with their ground state (7 atoms, 100 k-points): 1.7 min on 16 vCPUs (AMD EPYC).", "r²SCAN DFPT permittivity and Born charges with their ground state (7 atoms, 100 k-points, further k-points of its own for the field's response): 79 s on 16 vCPUs (AMD EPYC).", "r²SCAN+rVV10 single point with Berry-phase polarisation, 13 runs (7 atoms, 180 k-points): 9 to 12 s each on 16 vCPUs, summing to 2.2 min.", "Together these used 83 vCPU-minutes."]}}